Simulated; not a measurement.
{"formula": "FeO", "space_group": "C2/m", "property": "a calculation that gave no result", "of": "the formation energy and the cohesive energy", "method": {"name": "the RPA on formation and cohesion, starting from the crystal as relaxed in r²SCAN+U (U = 2.5 eV on Fe)", "program": "VASP 6.6.1", "in_general": "Exact exchange plus correlation in the random-phase approximation (RPA), on r²SCAN's orbitals, for the relaxed crystal, its elements and most free atoms, without vibrations. It takes metals and magnets. In our tests it missed 41 measured formation enthalpies by 0.05 eV per atom on average, and r²SCAN by 0.07. Twelve light insulators' cohesive energies were 0.1 to 0.4 eV per atom below the measurements in Goldzak et al. (2022). VASP gives the exchange and correlation energies. In a second check, our DFT code repeats them for the crystal and most elements, but no free atom. Our own scripts combine and extrapolate runs with several cutoffs, k-meshes, boxes and frozen cores.", "caveats": ["Real wüstite lacks some of its Fe. This is ideal FeO, starting from the slightly rhombohedral cell that was measured at 10 K."]}, "notes": ["Its times may leave out other runs that it had begun."], "structure": {"cell": {"a": 5.113, "b": 3.202, "c": 3.185, "beta": 127.23}, "sites": [["Fe", "2a", 0, 0, 0], ["O", "2d", 0, 0.5, 0.5]], "relaxed_in": "r²SCAN+U (U = 2.5 eV on Fe)", "starting_structure": "a measured one from the Crystallography Open Database"}, "notes_on_the_results": {"notes": ["r²SCAN's electrons, on which the RPA rests, did not reach self-consistency."]}, "run_times": {"this_calculation": ["Choice of k-meshes: 1 s on 4 vCPUs (AMD EPYC).", "VASP, r²SCAN ground state, with its SCF unconverged (4 atoms, 18 k-points, spin-polarised): 7.8 min on 16 vCPUs (Intel Xeon).", "Together these used 2.1 vCPU-hours."]}}